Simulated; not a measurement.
{"formula": "Ca2Pd5Zn2Sb", "space_group": "P4/mbm", "property": "electric field gradients and quadrupole couplings", "method": {"name": "r²SCAN", "program": "our DFT code", "known_error": "In our tests on 74 crystals, 83 quadrupole couplings of various elements lay typically 10% from the measured ones, and within 25% four times in five, though small ones can be far off."}, "notes": ["The gradients are for atoms at rest. Vzz is the tensor's principal value of largest size. A coupling is the size of eQVzz/h, for the isotope's tabulated quadrupole moment Q (Stone, IAEA, INDC(NDS)-0833, 2021). A site's number counts its element's sites in the structure's order.", "Spin–orbit coupling is left out, which can move the gradients at and beside Sb. In our tests it moved some heavy elements' by next to nothing, and Bi's in Bi₂Se₃ by over half."], "caution": "Some of these results are doubtful; see the notes after them.", "values": {"sites": {"Ca": {"Vzz_1e21_V_per_m2": -1.42, "asymmetry": 0.09, "isotope": "43Ca", "quadrupole_coupling_size_MHz": 1.41, "highest_NQR_line_MHz": 0.301}, "Pd1": {"Vzz_1e21_V_per_m2": -7.95, "asymmetry": 0.83, "isotope": "105Pd", "quadrupole_coupling_size_MHz": 127, "highest_NQR_line_MHz": 34.5}, "Pd2": {"Vzz_1e21_V_per_m2": -5.96, "asymmetry": 0.29, "isotope": "105Pd", "quadrupole_coupling_size_MHz": 95.1, "highest_NQR_line_MHz": 28.1}, "Zn": {"Vzz_1e21_V_per_m2": -6.5, "asymmetry": 0.24, "isotope": "67Zn", "quadrupole_coupling_size_MHz": 19.2, "highest_NQR_line_MHz": 5.69}, "Sb": {"Vzz_1e21_V_per_m2": 9.25, "asymmetry": 0.0, "Vzz_axis": "along c", "isotope": "121Sb", "quadrupole_coupling_size_MHz": 121, "highest_NQR_line_MHz": 36.4}}}, "structure": {"cell": {"a": 9.782, "c": 3.746}, "sites": [["Ca", "4g", 0.1769, 0.6769, 0], ["Pd", "2c", 0, 0.5, 0.5], ["Pd", "8j", 0.0686, 0.2087, 0.5], ["Zn", "4g", 0.3807, 0.8807, 0], ["Sb", "2a", 0, 0, 0]], "relaxed_in": "r²SCAN", "starting_structure": "a calculated one from the Alexandria database"}, "ground_state": {"method": "r²SCAN", "program": "our DFT code", "energy_above_hull_meV_per_atom": 65, "magnetic_order": "none"}, "notes_on_the_results": {"notes": ["By Löwdin's projections, Sb's p orbital along the axis of Vzz holds 1.10 electrons, and the two across it 1.27 each on average. These counts move charge from anions to cations, so they compare only between sites with like neighbours, and to about 0.03 electron. In our tests an imbalance of under 0.2 electron followed the gradient poorly.", "The gradient at Pd1 and Pd2 is what is left of large parts that cancel. In our repeats of gradients over 0.3 × 10²¹ V/m² that passed our other checks, our DFT code's and VASP's sizes differed by over a quarter at 3 of 36 sites of Pd and 12 of 55 of Pt.", "At Ca, Pd1, Pd2 and Zn, a coarser mesh of k-points may change the gradient by up to a quarter, or by 0.04 × 10²¹ V/m² where it is small.", "Where the asymmetry is near 1, Vzz's sign and axis say little."]}, "run_times": {"this_property": ["Our DFT code, r²SCAN single point with electric field gradients, 2 runs (20 atoms): 28 s (252 k-points) and 42 s (550 k-points) on 16 vCPUs (Intel Xeon).", "Our DFT code, r²SCAN single point (20 atoms, 252 k-points): 45 s on 16 vCPUs (Intel Xeon).", "Together these used 31 vCPU-minutes."]}}